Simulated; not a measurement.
{"film": "amorphous SiO₂ of low density", "guest": "Bi", "charge": "0", "method": "Plane-wave PAW DFT in our DFT code, at Γ, in fixed periodic cells with one added atom of the guest. Many starts were proposed by a learned potential, and r²SCAN found every structure here, with a cutoff of 330 eV, coarse grids and a held total spin. Energies are single points at those structures, with a free spin and the program's search for lower electronic states, in r²SCAN, r²SCAN+rVV10 and PBEsol at 570 eV, and in HSE06 and DD-PBE0 at 510 eV. (The cutoffs are smooth, and the program's warnings quote their upper ends, 10% higher.) Another method may prefer another site, spin or path than r²SCAN's. DD-PBE0 is PBE0 with 1/ε∞ of exact exchange, here 0.51. A full shell with a wide gap was tested for a magnetic state only in r²SCAN. There is no spin–orbit coupling, and no thermal or zero-point term. A cell's highest filled and lowest empty Kohn–Sham levels are given where they lie at the guest, shifted for its images, which can put them outside the gap.", "cells": "The film is modelled by 5 periodic cells, with no surface, which were chosen from 12 for a low energy and a wide gap. Each was built from chosen groups, with no dangling bond, by Wooten, Winer and Weaire's bond switching on our own rough springs, at a chosen 1.8 g/cm³, so its chemistry is assumed, and a deposited film has more defects. The learned potential PET-MAD-S 1.6 then relaxed each, with or without a brief anneal, and kept whichever of 60 or more local disturbances lowered it, and r²SCAN+rVV10 relaxed it to zero stress. This record uses 2 of them.", "check_against_measurements": "This film and charge haven't been checked. In the method's main check, which it missed, singly charged ions' barriers in SiO₂ and As₂Se₃ were about a quarter too low. Six looser comparisons were from 56% too low to 31% too high, and four disputed or doubtful measurements were missed by factors of 2 to 9.", "known_errors": "Cells' barriers scatter by a median 21% of their mean. A missed chain leaves a barrier too high, and a missed site too low. Searched twice as hard from another seed, 11 barriers under 2.8 eV moved by a mean of 7% (37% at worst). Higher ones are usually too high: 11 moved by a mean of 12% (39% at worst), mostly downwards. The RPA, at r²SCAN's structures, differed from 113 full shells' barriers by a mean of 4%, and VASP's r²SCAN from 14 barriers by 1%. In cells four times as large, 9 barriers at charge +1 moved by a mean of 1.4%, and 3 other saddles weren't found again. Real films have rarer and deeper traps, and other defects, than a few small cells do.", "film_alone": {"atoms_in_a_cell": {"Si": 36, "O": 72}, "density_g_per_cm3": 1.97, "r²SCAN_permittivity_at_Γ_as_a_median_of_three_cells": {"static": 3.31, "optical": 1.98}, "gap_at_Γ_eV": {"r²SCAN": 6.48, "r²SCAN+rVV10": 6.36, "PBEsol": 5.73, "HSE06": 7.53, "DD-PBE0": 10.99}}, "definitions": "A cell's barrier is the highest top on the lowest chain of hops found that takes the guest from its lowest site to a site at least 10 Å away, and counts from the lowest site. The search, in r²SCAN, pulled the guest from the low sites in many directions, ran elastic bands between some of them, converged the saddles that mattered, and relaxed to both sides of each. The other methods were run only at the first site and r²SCAN's one or two highest tops, so they can miss their own highest. It's that atom's own barrier, with no field and no other defect. The charge is the whole cell's, and the barrier has no correction for its images. The film's strain energy is that of its atoms as they stand, with the guest taken away, over the untouched film. Its lasting change compares the last site with the first, each emptied and relaxed. Two of the film's atoms count as bonded up to 0.33 Å over their covalent radii's sum, unless both are Si, Ge, B or P and they share two or more N, O or C neighbours. A bond is listed as broken or made only if their distance also changes by over 0.5 Å, and a metal's contacts with metals, Si or Ge aren't listed.", "this_charge's_mean_energy_over_the_stablest_at_mid-gap_eV": {"r²SCAN": 0.0, "HSE06": 0.0}, "mean_barrier_eV": {"r²SCAN": 0.81, "r²SCAN+rVV10": 0.71, "PBEsol": 0.67, "HSE06": 0.92, "DD-PBE0": 0.87}, "methods_spread_percent_of_r²SCAN's": 31, "methods_agree_on_the_cells'_order": true, "rates": {"about": "log₁₀ of the rate a second of such a move, from each method's mean barrier, with an assumed prefactor of 10¹³ a second, no field, and the film and the charge unchanged. An error of 0.2 eV is 1.5 powers of ten at 400 °C.", "100 °C": {"r²SCAN": 2.1, "r²SCAN+rVV10": 3.4, "PBEsol": 4.0, "HSE06": 0.6, "DD-PBE0": 1.2, "r²SCAN's_slowest_and_fastest_cells": [0.9, 3.2]}, "400 °C": {"r²SCAN": 6.9, "r²SCAN+rVV10": 7.7, "PBEsol": 8.0, "HSE06": 6.1, "DD-PBE0": 6.5, "r²SCAN's_slowest_and_fastest_cells": [6.3, 7.6]}}, "by_cell": {"cell 1": {"search": "163 pulls and 5 bands met 19 sites and 2 converged saddles, in 4,107 force calls, of which the last 3,559 gained little or nothing.", "barrier_eV": {"r²SCAN": 0.9, "r²SCAN+rVV10": 0.75, "PBEsol": 0.75, "HSE06": 1.08, "DD-PBE0": 1.01}, "r²SCAN": {"lowest_site": {"film's_bonds_changed": "none", "neighbours_Å": "none (the nearest is O at 4.08)", "guest's_Bader_charge_e": 0.05, "cell's_moment_μB": 3.0, "guest's_Hirshfeld_moment_μB": 2.81, "highest_filled_level": {"over_the_film's_valence_edge_eV": 3.09, "share_on_the_guest": 0.92}, "lowest_empty_level": {"over_the_film's_valence_edge_eV": 5.72, "share_on_the_guest": 0.84}, "film's_strain_energy_eV": 0.0, "atoms_within_3.6_Å_of_the_guest_xyz": ""}, "highest_top": {"distance_from_the_lowest_site_Å": 8.0, "film's_bonds_changed_since_then": "none", "neighbours_Å": "none (the nearest is O at 2.99)", "guest's_Bader_charge_e": 0.13, "cell's_moment_μB": 3.0, "guest's_Hirshfeld_moment_μB": 2.4, "highest_filled_level": {"over_the_film's_valence_edge_eV": 4.06, "share_on_the_guest": 0.68}, "lowest_empty_level": {"over_the_film's_valence_edge_eV": 5.62, "share_on_the_guest": 0.76}, "film's_strain_energy_eV": 0.23, "atoms_within_3.6_Å_of_the_guest_xyz": "O -2.65 1.17 -0.74; O 1.87 -1.54 -1.87; O 2.26 -2.16 0.65; O 1.86 -0.33 2.60; O -1.86 2.14 1.60; O 0.50 1.90 2.86; O 0.49 -0.02 -3.49"}, "hops": [{"top_eV": 0.27, "top_is": "a site with next to no barrier beside it", "neighbours_at_the_top_Å": "none (the nearest is O at 3.17)", "next_site_eV": 0.09, "neighbours_there_Å": "none (the nearest is O at 3.35)", "guest_moves_Å": 5.8, "film's_largest_move_Å": 0.1, "lesser_sites_passed": 2}, {"top_eV": 0.9, "neighbours_at_the_top_Å": "none (the nearest is O at 2.99)", "next_site_eV": 0.01, "neighbours_there_Å": "none (the nearest is O at 3.77)", "guest_moves_Å": 5.6, "film's_largest_move_Å": 0.1}], "film's_bonds_changed_at_the_end": "none", "lasting_change_in_the_film_eV": 0.0}}, "cell 2": {"search": "178 pulls and 3 bands met 17 sites and 1 converged saddles, in 4,052 force calls, of which the last 3,604 gained little or nothing.", "barrier_eV": {"r²SCAN": 0.72, "r²SCAN+rVV10": 0.68, "PBEsol": 0.59, "HSE06": 0.77, "DD-PBE0": 0.73}, "r²SCAN": {"lowest_site": {"film's_bonds_changed": "none", "neighbours_Å": "none (the nearest is O at 3.67)", "guest's_Bader_charge_e": 0.09, "cell's_moment_μB": 3.0, "guest's_Hirshfeld_moment_μB": 2.67, "highest_filled_level": {"over_the_film's_valence_edge_eV": 3.03, "share_on_the_guest": 0.83}, "lowest_empty_level": {"over_the_film's_valence_edge_eV": 5.44, "share_on_the_guest": 0.79}, "film's_strain_energy_eV": 0.0, "atoms_within_3.6_Å_of_the_guest_xyz": ""}, "highest_top": {"distance_from_the_lowest_site_Å": 8.6, "film's_bonds_changed_since_then": "none", "neighbours_Å": "none (the nearest is O at 3.07)", "guest's_Bader_charge_e": 0.14, "cell's_moment_μB": 3.0, "guest's_Hirshfeld_moment_μB": 2.45, "highest_filled_level": {"over_the_film's_valence_edge_eV": 3.88, "share_on_the_guest": 0.69}, "lowest_empty_level": {"over_the_film's_valence_edge_eV": 5.71, "share_on_the_guest": 0.76}, "film's_strain_energy_eV": 0.17, "atoms_within_3.6_Å_of_the_guest_xyz": "O -1.09 -2.60 -1.22; O -0.94 2.89 0.74; O 1.55 -2.76 -0.40; O 2.83 1.48 0.60; O -2.37 1.13 2.05; O 1.28 3.22 -0.66; Si 0.15 -3.50 -0.69"}, "hops": [{"top_eV": 0.72, "neighbours_at_the_top_Å": "none (the nearest is O at 3.07)", "next_site_eV": 0.0, "neighbours_there_Å": "none (the nearest is O at 3.67)", "guest_moves_Å": 12.5, "film's_largest_move_Å": 0.0, "lesser_sites_passed": 2}], "film's_bonds_changed_at_the_end": "none", "lasting_change_in_the_film_eV": 0.0}}}, "run_times": ["further relaxations at one charge, in r²SCAN at the searches' cutoff, in our DFT code, 2 runs (109 atoms): 139 to 149 s each on one H100.", "a stretch of the search for hops, in r²SCAN at the searches' cutoff, in our DFT code, 2 runs (109 atoms): 808 to 814 s each on one H100.", "single points in r²SCAN, with the search for lower states, in our DFT code, 4 runs (108 to 109 atoms): 86 to 840 s each on 8 vCPUs (AMD EPYC 9755).", "single points in r²SCAN, then r²SCAN+rVV10, then PBEsol, with the search for lower states, in our DFT code, 4 runs (109 atoms): 294 to 522 s each on 8 vCPUs (AMD EPYC 9755).", "single points in HSE06, then DD-PBE0, with the search for lower states, in our DFT code, 4 runs (109 atoms): 28 to 58 s each on one H100.", "relaxations of the film with the guest taken out, in r²SCAN at the searches' cutoff, in our DFT code, 2 runs (108 atoms): 71 to 85 s each on 4 vCPUs (AMD EPYC 9755)."]}